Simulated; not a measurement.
{"formula": "Sc3Co2RuSn3", "space_group": "P-62m", "property": "relaxed structure and formation energy", "method": {"name": "r²SCAN", "program": "dft", "known_error": "On magnetic metals in our tests, it missed measured formation enthalpies by 0.08 eV per atom and volumes by 2% on average. Its competing phases and elements may have used any of our builds. Put on one zero, their energies agreed within 0.13 meV per atom in nine of ten, but about one magnetic run in fifty ended in another state."}, "notes": ["A learned potential took the relaxation's first steps, and DFT finished it. No distortion of lower symmetry was looked for, except any that an order of spins or orbitals brings, so the crystal may be unstable against one.", "The values with spin–orbit coupling rest on a further run, with no atom moved and the spins started along c. All the others leave it out.", "The hull is built from a list of measured and predicted phases of these elements, in the same method. Most of those were relaxed by a learned potential and then loosely by DFT, which in a few left the potential's cell as it was.", "In our tests the cohesive energies of 22 transition metals missed by 0.4 eV per atom on average, and a compound carries its elements' errors in proportion.", "The states at the Fermi level are averaged over about 0.1 eV.", "Our list of phases has no other structure of this formula, so none was compared.", "r²SCAN puts the magnetic metals Cr, Fe and Co too low in energy beside many of their compounds, so one that has been made can seem unstable, most of all where that element is among its competing phases. In our tests, the formation energies of CoSb, Co₂P, Zr₂Co, HfCo₂, FeGe, FeSi and Cr₃Si lay about 0.1 to 0.2 eV per atom above measured ones, but those of Pt's alloys with Cr or Fe (CrPt₃, FePt, FePt₃ and Fe₃Pt) lay about as far below. r²SCAN puts grey tin, the reference for Sn, about 0.1 eV per atom too far below white tin, the metal (against the real difference in Mehl et al., arXiv:2010.07168). So a metal's formation energy can be about 0.1 eV too high for each Sn atom, as our fit to measured intermetallics also finds, with a wide scatter. That changes its energy above the hull only where elemental Sn is a competing phase.", "r²SCAN can give a metal moments that are too large, or that the real one lacks, and can choose the wrong order."], "caution": "Some of these results are doubtful; see the notes after them.", "values": {"formation_energy_eV_per_atom": -0.472, "energy_above_hull_meV_per_atom": 63, "cohesive_energy_eV_per_atom": 4.65, "band_gap_eV": 0.0, "states_at_fermi_level_per_eV_per_atom": 0.57, "unenhanced_sommerfeld_coefficient_mJ_per_K2_per_mol_of_atoms": 1.33, "density_g_per_cm3": 7.27, "volume_Å3_per_atom": 18.02, "magnetic_order": "antiferromagnetic", "kind_of_order_is_decided_in_this_method": true, "net_moment_μB_per_formula_unit": 0.0, "formation_energy_with_spin_orbit_eV_per_atom": -0.473, "band_gap_with_spin_orbit_eV": 0.0, "states_at_fermi_level_with_spin_orbit_per_eV_per_atom": 0.56, "dimensions_of_bonding": 3, "is_polar": false, "nearest_neighbours_Å": {"Co–Sn": 2.67, "Ru–Sn": 2.72, "Sc–Co": 2.86}, "neighbours": {"Sc": "4 Co at 2.86 Å, 1 Ru at 2.88 Å, 6 Sn (2 at 2.96 and 4 at 3.09 Å) and 2 Sc at 3.36 Å", "Co": "3 Sn at 2.67 Å, 6 Sc at 2.86 Å and 2 Co at 3.36 Å", "Ru": "6 Sn at 2.72 Å and 3 Sc at 2.88 Å", "Sn": "2 Co at 2.67 Å, 2 Ru at 2.72 Å, 6 Sc (2 at 2.96 and 4 at 3.09 Å) and 2 Sn at 3.36 Å"}, "shortest_distances_of_other_pairs_Å": {"Ru–Ru": 3.36}, "lowest_mixture_of_other_formulas": [{"formula": "ScCo2Sn", "space_group": "Fm-3m", "share_of_atoms": 0.444, "formation_energy_eV_per_atom": -0.364, "structure_is_from": "the Materials Project"}, {"formula": "ScRuSn", "space_group": "I4/mmm", "share_of_atoms": 0.333, "formation_energy_eV_per_atom": -0.657, "structure_is_from": "OQMD"}, {"formula": "ScSn", "space_group": "I4_1/amd", "share_of_atoms": 0.222, "formation_energy_eV_per_atom": -0.695, "structure_is_by_analogy": true}], "energy_above_that_mixture_meV_per_atom": 63}, "structure": {"cell": {"a": 7.46, "c": 3.364}, "sites": [["Sc", "3f", 0.3867, 0, 0], ["Co", "2d", "1/3", "2/3", 0.5], ["Ru", "1a", 0, 0, 0], ["Sn", "3g", 0.7127, 0, 0.5]], "relaxed_in": "r²SCAN", "before_relaxation": {"source": "a calculated one from the Alexandria database", "space_group": "P-62m", "cell": {"a": 7.477, "c": 3.356}, "sites": [["Sc", "3f", 0.388, 0, 0], ["Co", "2d", "1/3", "2/3", 0.5], ["Ru", "1a", 0, 0, 0], ["Sn", "3g", 0.711, 0, 0.5]]}}, "notes_on_the_results": {"notes": ["The formation energy is relative to hcp Sc (ferromagnetic in r²SCAN, unlike the real metal; the moments lower that metal by about 40 meV per Sc atom), ferromagnetic fcc Co (lower in r²SCAN than its usual form), hcp Ru and grey Sn.", "In its magnetic order, a distortion shifts atoms by up to 0.02 Å, which is averaged out in the structure that is given."]}, "run_times": {"relaxation_and_ground_state": ["The learned potential PET-OMat, first guess at the structure, which DFT may not use (9 atoms): 7 s on 4 vCPUs (Intel Xeon).", "r²SCAN single point, 7 runs (9 atoms): from 14 s (63 k-points, spin-polarised) to 57 s (720 k-points, spin-polarised) on 4 vCPUs (AMD EPYC), summing to 3.8 min.", "r²SCAN single point, 10 runs (spin-polarised): from 18 s (18 atoms, 162 k-points, light settings) to 65 s (36 atoms, 108 k-points, light settings) on 16 vCPUs (AMD EPYC), summing to 6.0 min.", "r²SCAN relaxation, 3 runs (spin-polarised): from 17 s (9 atoms, 275 k-points, 5 steps) to 58 s (18 atoms, 135 k-points, 6 steps) on 16 vCPUs (AMD EPYC), summing to 2.0 min.", "r²SCAN single point with band energies (18 atoms, 360 k-points, bands at 150 k-points, spin-polarised): 2.0 min on 16 vCPUs (AMD EPYC).", "r²SCAN single point with density of states (18 atoms, 72 k-points, 576-point k-mesh for the density of states, spin-polarised): 54 s on 16 vCPUs (AMD EPYC).", "r²SCAN+SOC single point with density of states (18 atoms, 72 k-points, 576-point k-mesh for the density of states): 2.8 min on 16 vCPUs (AMD EPYC).", "Together these used 3.9 vCPU-hours."]}}